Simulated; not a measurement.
{"material": "amorphous Si₀.₆Hf₀.₄O₂ on Ge", "family": "amorphous insulators on silicon, germanium and other cubic channels", "design": {"channel": "Ge", "host": "Si", "guest": "Hf", "share": 0.4, "nitrogen": 0}, "what": "one periodic stack of amorphous Si₀.₆Hf₀.₄O₂ and Ge(001), with two interfaces", "formula": "Hf18Ge88O106Si27", "method": "A stack is periodic, with two abrupt interfaces on Ge(001), and has no native oxide, interlayer, hydrogen or fixed charge. The insulator has just enough extra anions to take the electrons of the faces' cut bonds. The insulator was melted and quenched between the faces by the learned potential PET-MAD, with every mass set to 25 u, under restraints that keep the channel whole, its back bonds free of anions, the anions apart and the film unpolarised. Then r²SCAN relaxed it for up to about eight steps at one k-point, with the channel's inner planes held, and lined up the two sides by the potentials at their atoms. The insulator's edges are medians over 6 cells of the glass alone, which PET-MAD quenched and r²SCAN relaxed. They are from PBE0 with 1/ε∞ of exact exchange, in one snapshot of PET-MAD's zero-point and 300 K vibrations. The channel's edges are HSE06's at r²SCAN's lattice, with the valence edge raised as spin–orbit coupling raises r²SCAN's. The code is our DFT code, but for the channel's lattice and spin–orbit shift and the glass's ε∞, which are VASP's.", "check_against_measurements": {"summary": "This method failed its check, against internal photoemission from one group on 12 channels and photoemission from seven groups on silicon. Between channels, a change in the insulator's conduction edge over the channel's valence edge was 0.68 eV off (root mean square), where 0.5 was allowed and predicting no change gives 0.70. A change of insulator was 0.69 eV off for electrons, against 0.64, and 0.87 for holes, against 0.92. Without silica, both were about twice as far off as predicting no change. Against internal photoemission, the conduction edges of insulators other than silica lay 0.5 eV too low on silicon, on average, and 0.5 eV too high on germanium. Barriers for holes were 0.7 eV too high on average, and Al₂O₃'s and HfO₂'s on silicon 0.9 to 2.3 eV too high. Nine of the alloy channels weren't compared, SiGe among them. The channel's gap, which the barrier for electrons subtracts, is unchecked, as are the density, the permittivity and the bonds.", "properties": {}}, "caveats": ["The potential feels no long-range field, and it sets where the ions near the interface end up, and so the interface's dipole. Melting eight pairs again in r²SCAN moved their mean barriers by up to 0.7 eV, and the standard errors leave that out.", "A stack has a gap if r²SCAN gives it over 0.3 eV at its one k-point. The others are averaged in, and the mean is unsound if they are the majority.", "By our own rule, a cell is partly crystallised if its cations' strongest Bragg peak is over half a perfect crystal's. Glassy ones have 0.15 to 0.4 of it, and some lie between.", "The hybrid's gaps of these glasses can miss those of real films by about 2 eV either way. Silica's is 9.9 eV against a measured 8.9 (Afanas'ev and Stesmans, 2000)."], "this_stack": {"electron_barrier_ev": 4.391, "hole_barrier_ev": 2.972, "r2scan_gap_at_one_k_point_ev": 0.619}, "mean_of_all_stacks": {"electron_barrier_ev": 3.503, "hole_barrier_ev": 3.859, "percent_with_a_gap": 100.0}, "partly_crystallised": false, "strongest_bragg_peak_of_the_cations": 0.187, "mean_atom_of_the_channel_faces": {"bonds_to_insulator_anions": 1.875, "bonds_to_insulator_cations": 0.0, "bonds_along_the_face": 0.0, "share_with_under_four_bonds": 0.125}, "largest_force_left_ev_angstrom": 0.105, "quench_ps": 13.8, "structure_from_learned_potential": {"lattice_angstrom": [[11.361, 0.0, 0.0], [0.0, 11.361, 0.0], [0.0, 0.0, 34.116]], "sites_fractional": [["Ge", 0.0287, 0.0342, 0.4233], ["Ge", 0.2411, 0.2463, 0.4208], ["Ge", 0.0028, 0.5064, 0.4273], ["Ge", 0.2714, 0.7753, 0.4111], ["Ge", 0.486, 0.9836, 0.4078], ["Ge", 0.7863, 0.2805, 0.4251], ["Ge", 0.545, 0.5259, 0.4184], ["Ge", 0.7338, 0.7537, 0.4156], ["Ge", 0.1247, 0.384, 0.3787], ["Ge", 0.3721, 0.1352, 0.3749], ["Ge", 0.1233, 0.8895, 0.3755], ["Ge", 0.3845, 0.6207, 0.3766], ["Ge", 0.6425, 0.3775, 0.3771], ["Ge", 0.8821, 0.1332, 0.3794], ["Ge", 0.6246, 0.8731, 0.369], ["Ge", 0.8835, 0.6327, 0.379], ["Ge", 0.0039, 0.2547, 0.3351], ["Ge", 0.2521, 0.0067, 0.333], ["Ge", 0.0017, 0.7558, 0.3351], ["Ge", 0.2526, 0.4995, 0.3353], ["Ge", 0.5061, 0.2559, 0.3354], ["Ge", 0.7563, 0.007, 0.3348], ["Ge", 0.4983, 0.746, 0.3316], ["Ge", 0.7593, 0.5069, 0.3345], ["Ge", 0.125, 0.125, 0.2914], ["Ge", 0.375, 0.375, 0.2914], ["Ge", 0.125, 0.625, 0.2914], ["Ge", 0.375, 0.875, 0.2914], ["Ge", 0.625, 0.125, 0.2914], ["Ge", 0.875, 0.375, 0.2914], ["Ge", 0.625, 0.625, 0.2914], ["Ge", 0.875, 0.875, 0.2914], ["Ge", 0.0, 0.0, 0.2498], ["Ge", 0.25, 0.25, 0.2498], ["Ge", 0.0, 0.5, 0.2498], ["Ge", 0.25, 0.75, 0.2498], ["Ge", 0.5, 0.0, 0.2498], ["Ge", 0.75, 0.25, 0.2498], ["Ge", 0.5, 0.5, 0.2498], ["Ge", 0.75, 0.75, 0.2498], ["Ge", 0.125, 0.375, 0.2081], ["Ge", 0.375, 0.125, 0.2081], ["Ge", 0.125, 0.875, 0.2081], ["Ge", 0.375, 0.625, 0.2081], ["Ge", 0.625, 0.375, 0.2081], ["Ge", 0.875, 0.125, 0.2081], ["Ge", 0.625, 0.875, 0.2081], ["Ge", 0.875, 0.625, 0.2081], ["Ge", 0.0, 0.25, 0.1665], ["Ge", 0.25, 0.0, 0.1665], ["Ge", 0.0, 0.75, 0.1665], ["Ge", 0.25, 0.5, 0.1665], ["Ge", 0.5, 0.25, 0.1665], ["Ge", 0.75, 0.0, 0.1665], ["Ge", 0.5, 0.75, 0.1665], ["Ge", 0.75, 0.5, 0.1665], ["Ge", 0.125, 0.125, 0.1249], ["Ge", 0.375, 0.375, 0.1249], ["Ge", 0.125, 0.625, 0.1249], ["Ge", 0.375, 0.875, 0.1249], ["Ge", 0.625, 0.125, 0.1249], ["Ge", 0.875, 0.375, 0.1249], ["Ge", 0.625, 0.625, 0.1249], ["Ge", 0.875, 0.875, 0.1249], ["Ge", 0.9955, 0.0038, 0.0802], ["Ge", 0.2487, 0.2473, 0.0849], ["Ge", 0.0047, 0.5018, 0.0817], ["Ge", 0.251, 0.7461, 0.0806], ["Ge", 0.5054, 0.9932, 0.0825], ["Ge", 0.7577, 0.2426, 0.0852], ["Ge", 0.5005, 0.5048, 0.0838], ["Ge", 0.746, 0.7598, 0.0799], ["Ge", 0.1382, 0.3736, 0.0416], ["Ge", 0.3716, 0.118, 0.0464], ["Ge", 0.1236, 0.8785, 0.0399], ["Ge", 0.3894, 0.6281, 0.0371], ["Ge", 0.6345, 0.3743, 0.0496], ["Ge", 0.8659, 0.1262, 0.0365], ["Ge", 0.6192, 0.8782, 0.0327], ["Ge", 0.8786, 0.635, 0.0412], ["Ge", 0.9855, 0.2772, 0.0017], ["Ge", 0.2661, 0.9896, 0.0], ["Ge", 0.0155, 0.7421, 0.996], ["Ge", 0.3075, 0.4502, 0.0022], ["Ge", 0.5046, 0.2477, 0.0132], ["Ge", 0.7068, 0.0487, 0.9882], ["Ge", 0.4798, 0.7689, 0.9824], ["Ge", 0.7712, 0.4807, 0.0074], ["O", 0.8998, 0.4755, 0.8339], ["Hf", 0.8549, 0.3057, 0.8196], ["O", 0.5179, 0.5874, 0.6819], ["O", 0.7836, 0.1754, 0.6811], ["O", 0.3994, 0.2538, 0.696], ["O", 0.5082, 0.9464, 0.5973], ["O", 0.117, 0.7781, 0.8824], ["O", 0.7359, 0.236, 0.5969], ["O", 0.976, 0.9589, 0.8193], ["O", 0.0292, 0.4582, 0.7557], ["Si", 0.5514, 0.0465, 0.4918], ["Si", 0.0516, 0.3495, 0.724], ["Si", 0.1721, 0.1153, 0.7418], ["O", 0.3317, 0.4677, 0.6545], ["Si", 0.3968, 0.7191, 0.8146], ["O", 0.5657, 0.3791, 0.6235], ["Si", 0.2242, 0.7756, 0.6335], ["Si", 0.6012, 0.284, 0.5909], ["Si", 0.3073, 0.1736, 0.6691], ["O", 0.21, 0.1104, 0.6957], ["O", 0.7663, 0.2436, 0.4742], ["O", 0.8979, 0.4055, 0.9879], ["O", 0.0905, 0.0423, 0.5774], ["Si", 0.0861, 0.5924, 0.7525], ["Hf", 0.8236, 0.99, 0.6774], ["O", 0.8221, 0.5007, 0.9026], ["O", 0.227, 0.7427, 0.4582], ["O", 0.3629, 0.3604, 0.8664], ["O", 0.1221, 0.9849, 0.751], ["O", 0.1727, 0.38, 0.7011], ["O", 0.7155, 0.6244, 0.8422], ["O", 0.3513, 0.7096, 0.5308], ["O", 0.0232, 0.2467, 0.9533], ["Si", 0.2126, 0.9781, 0.5696], ["O", 0.8415, 0.4464, 0.6178], ["O", 0.5884, 0.4523, 0.8994], ["Hf", 0.6145, 0.4526, 0.7625], ["O", 0.5084, 0.1785, 0.5926], ["O", 0.9112, 0.6884, 0.8742], ["O", 0.9006, 0.2262, 0.8746], ["Si", 0.431, 0.0651, 0.6018], ["Si", 0.7253, 0.7255, 0.5542], ["O", 0.6309, 0.6479, 0.4342], ["O", 0.7093, 0.297, 0.8473], ["O", 0.0766, 0.0246, 0.8913], ["O", 0.6129, 0.3187, 0.5437], ["Si", 0.8691, 0.4936, 0.574], ["O", 0.684, 0.0453, 0.5112], ["O", 0.3396, 0.7386, 0.6579], ["O", 0.8431, 0.1628, 0.785], ["Si", 0.47, 0.6837, 0.6512], ["O", 0.2806, 0.3654, 0.792], ["O", 0.6889, 0.5132, 0.9652], ["Si", 0.2073, 0.0436, 0.9113], ["Si", 0.9643, 0.0927, 0.5901], ["O", 0.4742, 0.9336, 0.503], ["Si", 0.6113, 0.8794, 0.6219], ["O", 0.2605, 0.1569, 0.89], ["O", 0.3226, 0.0688, 0.5714], ["Si", 0.8366, 0.5743, 0.8599], ["O", 0.6825, 0.9723, 0.6476], ["O", 0.07, 0.5837, 0.9199], ["O", 0.1059, 0.4579, 0.6322], ["O", 0.5251, 0.3499, 0.8009], ["Hf", 0.4895, 0.4188, 0.6741], ["Hf", 0.157, 0.8516, 0.7862], ["O", 0.2534, 0.4775, 0.9545], ["O", 0.9684, 0.9931, 0.468], ["O", 0.534, 0.754, 0.8173], ["O", 0.8889, 0.3963, 0.4284], ["O", 0.286, 0.9226, 0.9061], ["O", 0.0946, 0.3703, 0.8801], ["O", 0.7609, 0.3079, 0.9295], ["O", 0.1807, 0.6641, 0.607], ["O", 0.4847, 0.1663, 0.5016], ["Si", 0.7048, 0.4385, 0.9244], ["O", 0.9745, 0.656, 0.6404], ["Hf", 0.2155, 0.2844, 0.8518], ["O", 0.125, 0.8119, 0.6653], ["O", 0.4753, 0.6309, 0.6071], ["O", 0.9457, 0.3385, 0.6932], ["O", 0.9771, 0.2277, 0.6054], ["O", 0.7628, 0.3619, 0.7704], ["Hf", 0.8134, 0.9827, 0.7983], ["O", 0.8827, 0.0926, 0.5488], ["O", 0.6226, 0.3624, 0.712], ["O", 0.2415, 0.2633, 0.6391], ["Hf", 0.5292, 0.3313, 0.8621], ["O", 0.75, 0.8188, 0.7982], ["O", 0.7794, 0.5996, 0.5656], ["O", 0.5757, 0.0459, 0.4439], ["O", 0.6545, 0.6182, 0.7694], ["O", 0.5589, 0.1832, 0.8893], ["O", 0.3808, 0.8832, 0.4307], ["O", 0.7524, 0.0435, 0.94], ["O", 0.2275, 0.567, 0.7509], ["Hf", 0.8266, 0.9447, 0.4987], ["O", 0.7774, 0.0163, 0.7367], ["O", 0.9153, 0.0233, 0.628], ["O", 0.5264, 0.4472, 0.4617], ["Hf", 0.4222, 0.2537, 0.7572], ["Si", 0.0799, 0.0313, 0.8429], ["Hf", 0.7308, 0.1996, 0.7378], ["Si", 0.212, 0.3959, 0.6554], ["O", 0.4122, 0.3442, 0.9864], ["O", 0.098, 0.1642, 0.8274], ["Si", 0.1873, 0.5995, 0.9471], ["O", 0.3196, 0.7932, 0.7834], ["O", 0.9037, 0.8345, 0.6876], ["O", 0.7703, 0.8526, 0.4527], ["O", 0.7416, 0.0387, 0.8467], ["O", 0.593, 0.1577, 0.9831], ["Si", 0.0047, 0.7417, 0.6774], ["O", 0.5583, 0.7932, 0.6546], ["Si", 0.0133, 0.7107, 0.9054], ["O", 0.9743, 0.7761, 0.9466], ["O", 0.3115, 0.3068, 0.4613], ["O", 0.1929, 0.9483, 0.8314], ["O", 0.8595, 0.3878, 0.5419], ["Hf", 0.4672, 0.6056, 0.5516], ["Si", 0.2574, 0.7909, 0.8921], ["Si", 0.0657, 0.5821, 0.6129], ["O", 0.6925, 0.8062, 0.5919], ["O", 0.339, 0.7414, 0.8577], ["O", 0.607, 0.6883, 0.5307], ["O", 0.0382, 0.6512, 0.7125], ["O", 0.1387, 0.6441, 0.9902], ["O", 0.3918, 0.5782, 0.8039], ["O", 0.3769, 0.889, 0.9867], ["Hf", 0.7771, 0.2401, 0.5335], ["O", 0.2435, 0.8826, 0.6034], ["O", 0.2744, 0.699, 0.9293], ["Hf", 0.3275, 0.8394, 0.4965], ["O", 0.0013, 0.5494, 0.5723], ["Hf", 0.4499, 0.3357, 0.4976], ["O", 0.1999, 0.0578, 0.9595], ["Hf", 0.7273, 0.1494, 0.8911], ["Si", 0.3249, 0.4899, 0.7734], ["O", 0.2941, 0.1406, 0.7658], ["O", 0.0699, 0.6949, 0.7854], ["Hf", 0.8649, 0.2929, 0.6425], ["O", 0.427, 0.4437, 0.7414], ["Hf", 0.9539, 0.3449, 0.9116], ["O", 0.0762, 0.2235, 0.7462], ["O", 0.1424, 0.1337, 0.4378], ["O", 0.2095, 0.923, 0.5262], ["Si", 0.6659, 0.7087, 0.8059], ["O", 0.5694, 0.1614, 0.754], ["O", 0.4081, 0.4475, 0.538], ["O", 0.3821, 0.0752, 0.6463], ["O", 0.8218, 0.8047, 0.5308]]}, "structure_after_r2scan": {"lattice_angstrom": [[11.361, 0.0, 0.0], [0.0, 11.361, 0.0], [0.0, 0.0, 34.116]], "sites_fractional": [["Ge", 0.0192, 0.0221, 0.4232], ["Ge", 0.2301, 0.238, 0.4206], ["Ge", 0.9851, 0.4876, 0.4364], ["Ge", 0.266, 0.7669, 0.4094], ["Ge", 0.4802, 0.9722, 0.4074], ["Ge", 0.7736, 0.2647, 0.4229], ["Ge", 0.5367, 0.5139, 0.4182], ["Ge", 0.7284, 0.7415, 0.4158], ["Ge", 0.1149, 0.3853, 0.3789], ["Ge", 0.3684, 0.1295, 0.3747], ["Ge", 0.1186, 0.8822, 0.375], ["Ge", 0.38, 0.6141, 0.376], ["Ge", 0.6349, 0.3704, 0.376], ["Ge", 0.8771, 0.1239, 0.3784], ["Ge", 0.6232, 0.8662, 0.3681], ["Ge", 0.8858, 0.6206, 0.3793], ["Ge", 0.0007, 0.2515, 0.3357], ["Ge", 0.2474, 0.0023, 0.3333], ["Ge", 0.9964, 0.7499, 0.3345], ["Ge", 0.2478, 0.4944, 0.3346], ["Ge", 0.5011, 0.2513, 0.3345], ["Ge", 0.753, 0.0021, 0.3338], ["Ge", 0.4948, 0.7408, 0.3315], ["Ge", 0.7562, 0.5027, 0.3352], ["Ge", 0.125, 0.125, 0.2914], ["Ge", 0.375, 0.375, 0.2914], ["Ge", 0.125, 0.625, 0.2914], ["Ge", 0.375, 0.875, 0.2914], ["Ge", 0.625, 0.125, 0.2914], ["Ge", 0.875, 0.375, 0.2914], ["Ge", 0.625, 0.625, 0.2914], ["Ge", 0.875, 0.875, 0.2914], ["Ge", 0.0, 0.0, 0.2498], ["Ge", 0.25, 0.25, 0.2498], ["Ge", 0.0, 0.5, 0.2498], ["Ge", 0.25, 0.75, 0.2498], ["Ge", 0.5, 0.0, 0.2498], ["Ge", 0.75, 0.25, 0.2498], ["Ge", 0.5, 0.5, 0.2498], ["Ge", 0.75, 0.75, 0.2498], ["Ge", 0.125, 0.375, 0.2081], ["Ge", 0.375, 0.125, 0.2081], ["Ge", 0.125, 0.875, 0.2081], ["Ge", 0.375, 0.625, 0.2081], ["Ge", 0.625, 0.375, 0.2081], ["Ge", 0.875, 0.125, 0.2081], ["Ge", 0.625, 0.875, 0.2081], ["Ge", 0.875, 0.625, 0.2081], ["Ge", 0.0, 0.25, 0.1665], ["Ge", 0.25, 0.0, 0.1665], ["Ge", 0.0, 0.75, 0.1665], ["Ge", 0.25, 0.5, 0.1665], ["Ge", 0.5, 0.25, 0.1665], ["Ge", 0.75, 0.0, 0.1665], ["Ge", 0.5, 0.75, 0.1665], ["Ge", 0.75, 0.5, 0.1665], ["Ge", 0.125, 0.125, 0.1249], ["Ge", 0.375, 0.375, 0.1249], ["Ge", 0.125, 0.625, 0.1249], ["Ge", 0.375, 0.875, 0.1249], ["Ge", 0.625, 0.125, 0.1249], ["Ge", 0.875, 0.375, 0.1249], ["Ge", 0.625, 0.625, 0.1249], ["Ge", 0.875, 0.875, 0.1249], ["Ge", 0.9952, 0.0024, 0.0797], ["Ge", 0.2471, 0.2471, 0.0846], ["Ge", 0.0015, 0.5039, 0.0812], ["Ge", 0.2456, 0.7488, 0.0807], ["Ge", 0.5006, 0.9976, 0.0827], ["Ge", 0.7559, 0.2445, 0.085], ["Ge", 0.498, 0.5053, 0.0846], ["Ge", 0.7468, 0.7594, 0.0813], ["Ge", 0.1299, 0.3691, 0.041], ["Ge", 0.3668, 0.118, 0.0442], ["Ge", 0.1185, 0.8751, 0.0374], ["Ge", 0.3697, 0.6127, 0.0382], ["Ge", 0.6268, 0.3728, 0.0501], ["Ge", 0.8704, 0.1333, 0.0354], ["Ge", 0.6377, 0.897, 0.0352], ["Ge", 0.87, 0.6341, 0.0402], ["Ge", 0.9803, 0.2848, 0.9966], ["Ge", 0.2617, 0.9859, 0.9983], ["Ge", 0.0089, 0.7339, 0.9949], ["Ge", 0.2945, 0.4379, 0.9994], ["Ge", 0.5012, 0.248, 0.0122], ["Ge", 0.715, 0.0658, 0.9868], ["Ge", 0.4697, 0.786, 0.0112], ["Ge", 0.7575, 0.481, 0.0082], ["O", 0.8902, 0.4662, 0.839], ["Hf", 0.8422, 0.3023, 0.8141], ["O", 0.508, 0.5538, 0.6808], ["O", 0.7558, 0.1556, 0.6788], ["O", 0.3864, 0.2263, 0.6945], ["O", 0.4937, 0.9131, 0.5966], ["O", 0.1064, 0.762, 0.8798], ["O", 0.7225, 0.2009, 0.5924], ["O", 0.9659, 0.9399, 0.8179], ["O", 0.0069, 0.4272, 0.7531], ["Si", 0.5413, 0.027, 0.4912], ["Si", 0.0384, 0.3182, 0.7216], ["Si", 0.163, 0.088, 0.7412], ["O", 0.3184, 0.4334, 0.651], ["Si", 0.378, 0.6982, 0.812], ["O", 0.5509, 0.3421, 0.6204], ["Si", 0.2111, 0.7381, 0.6339], ["Si", 0.5873, 0.2491, 0.5874], ["Si", 0.2959, 0.1431, 0.6683], ["O", 0.2015, 0.0777, 0.6953], ["O", 0.7562, 0.2233, 0.4714], ["O", 0.8879, 0.4109, 0.9921], ["O", 0.0703, 0.9909, 0.5818], ["Si", 0.0618, 0.5655, 0.7509], ["Hf", 0.8057, 0.9715, 0.6773], ["O", 0.806, 0.5094, 0.9038], ["O", 0.2193, 0.7295, 0.4558], ["O", 0.356, 0.3426, 0.8647], ["O", 0.1094, 0.959, 0.7505], ["O", 0.1605, 0.353, 0.7], ["O", 0.7023, 0.6183, 0.8395], ["O", 0.3435, 0.6857, 0.5279], ["O", 0.0168, 0.2717, 0.9477], ["Si", 0.198, 0.9398, 0.5712], ["O", 0.8297, 0.4039, 0.6152], ["O", 0.5801, 0.4441, 0.898], ["Hf", 0.5934, 0.4418, 0.7586], ["O", 0.4956, 0.1424, 0.5869], ["O", 0.8962, 0.6884, 0.8728], ["O", 0.8956, 0.2272, 0.8692], ["Si", 0.4178, 0.0327, 0.6006], ["Si", 0.7139, 0.6972, 0.5555], ["O", 0.625, 0.635, 0.4325], ["O", 0.7008, 0.2906, 0.8438], ["O", 0.0693, 0.0081, 0.8899], ["O", 0.5998, 0.29, 0.5406], ["Si", 0.8571, 0.4613, 0.5727], ["O", 0.6737, 0.0288, 0.5112], ["O", 0.3221, 0.6997, 0.6603], ["O", 0.8271, 0.1527, 0.7833], ["Si", 0.4552, 0.654, 0.6522], ["O", 0.2657, 0.344, 0.7904], ["O", 0.672, 0.5021, 0.9658], ["Si", 0.2024, 0.0276, 0.9083], ["Si", 0.9562, 0.0723, 0.5871], ["O", 0.4646, 0.9138, 0.5028], ["Si", 0.5947, 0.8479, 0.6227], ["O", 0.2572, 0.1372, 0.8859], ["O", 0.3025, 0.0365, 0.5728], ["Si", 0.8204, 0.5734, 0.8599], ["O", 0.6688, 0.9434, 0.6466], ["O", 0.0516, 0.5705, 0.9181], ["O", 0.0896, 0.4246, 0.6318], ["O", 0.5136, 0.3378, 0.7981], ["Hf", 0.4751, 0.3863, 0.6706], ["Hf", 0.1317, 0.8265, 0.7866], ["O", 0.2378, 0.4633, 0.9523], ["O", 0.9559, 0.9782, 0.4671], ["O", 0.5144, 0.738, 0.8136], ["O", 0.8765, 0.3807, 0.4223], ["O", 0.2776, 0.904, 0.9047], ["O", 0.0961, 0.3639, 0.8727], ["O", 0.7603, 0.3077, 0.9269], ["O", 0.1676, 0.6285, 0.6067], ["O", 0.4692, 0.1459, 0.4972], ["Si", 0.6951, 0.4342, 0.9241], ["O", 0.9579, 0.6243, 0.6381], ["Hf", 0.2117, 0.2662, 0.8471], ["O", 0.1089, 0.778, 0.664], ["O", 0.46, 0.6075, 0.6072], ["O", 0.937, 0.2976, 0.6895], ["O", 0.9731, 0.2115, 0.5942], ["O", 0.7452, 0.3552, 0.7668], ["Hf", 0.8029, 0.9724, 0.7975], ["O", 0.8752, 0.06, 0.546], ["O", 0.5991, 0.3327, 0.7115], ["O", 0.2246, 0.2294, 0.6385], ["Hf", 0.5225, 0.3226, 0.8603], ["O", 0.7295, 0.8123, 0.7959], ["O", 0.7731, 0.5734, 0.5666], ["O", 0.5737, 0.024, 0.4439], ["O", 0.6407, 0.6057, 0.767], ["O", 0.5579, 0.1775, 0.8884], ["O", 0.3735, 0.8738, 0.4293], ["O", 0.7569, 0.0469, 0.9391], ["O", 0.2033, 0.5407, 0.749], ["Hf", 0.818, 0.9257, 0.5009], ["O", 0.7688, 0.0008, 0.7351], ["O", 0.8948, 0.0419, 0.6296], ["O", 0.5171, 0.4339, 0.4612], ["Hf", 0.4133, 0.2314, 0.7555], ["Si", 0.0719, 0.0127, 0.8414], ["Hf", 0.7129, 0.1853, 0.7357], ["Si", 0.1975, 0.3635, 0.654], ["O", 0.4106, 0.3454, 0.9847], ["O", 0.091, 0.1439, 0.8253], ["Si", 0.1707, 0.5853, 0.9453], ["O", 0.2934, 0.7678, 0.782], ["O", 0.8882, 0.8145, 0.6816], ["O", 0.7606, 0.8351, 0.4542], ["O", 0.7386, 0.0297, 0.8465], ["O", 0.5911, 0.1601, 0.9818], ["Si", 0.9849, 0.7131, 0.6747], ["O", 0.5382, 0.7676, 0.6565], ["Si", 0.0006, 0.7021, 0.9037], ["O", 0.968, 0.7677, 0.9455], ["O", 0.3, 0.2973, 0.461], ["O", 0.1818, 0.9258, 0.83], ["O", 0.8424, 0.3641, 0.5379], ["Hf", 0.4541, 0.5815, 0.5518], ["Si", 0.2467, 0.7732, 0.89], ["Si", 0.0512, 0.5484, 0.612], ["O", 0.6764, 0.7696, 0.5944], ["O", 0.3266, 0.7178, 0.8563], ["O", 0.5976, 0.6574, 0.5313], ["O", 0.009, 0.6249, 0.7115], ["O", 0.1235, 0.6271, 0.9888], ["O", 0.3755, 0.5579, 0.8002], ["O", 0.3745, 0.8792, 0.9859], ["Hf", 0.7658, 0.2134, 0.5311], ["O", 0.238, 0.843, 0.6033], ["O", 0.2578, 0.6847, 0.9283], ["Hf", 0.3176, 0.8196, 0.496], ["O", 0.9908, 0.5136, 0.571], ["Hf", 0.4424, 0.318, 0.4967], ["O", 0.1979, 0.0478, 0.9567], ["Hf", 0.727, 0.1487, 0.8883], ["Si", 0.3059, 0.4681, 0.7705], ["O", 0.2844, 0.1191, 0.7647], ["O", 0.0454, 0.666, 0.7843], ["Hf", 0.8591, 0.2476, 0.6383], ["O", 0.4064, 0.4211, 0.7385], ["Hf", 0.9497, 0.3576, 0.9014], ["O", 0.0649, 0.1944, 0.7445], ["O", 0.1306, 0.1259, 0.4362], ["O", 0.1947, 0.8922, 0.5267], ["Si", 0.6485, 0.6991, 0.8028], ["O", 0.5578, 0.1365, 0.7548], ["O", 0.3973, 0.4227, 0.5382], ["O", 0.3761, 0.0487, 0.6456], ["O", 0.8048, 0.785, 0.5325]]}, "definitions": "The barrier for holes is the channel's valence edge less the insulator's, and that for electrons is the insulator's conduction edge less the channel's. By our own rule, the glass's valence edge passes over one filled level for every 20 anions, which in oxides usually puts it 0.2 to 0.7 eV under the highest, and with nitrogen can put it further. Its conduction edge passes over up to as many empty levels that are spread over fewer than ten atoms.", "run_times": ["r²SCAN and HSE06 on the channel's crystal in our DFT code (8 atoms): 44 s on 16 vCPUs (Intel Xeon).", "melt, quench and vibrations of the glass with PET-MAD, 6 runs (105 atoms): 2,410 to 2,754 s each on 4 vCPUs (AMD EPYC).", "r²SCAN relaxation of the glass in our DFT code, 6 runs (105 atoms): 123 to 707 s each on 16 vCPUs (AMD EPYC, Intel Xeon).", "levels of the glass in our DFT code, once with HSE06 and twice with dielectric-dependent PBE0, 6 runs (105 atoms): 325 to 522 s each on 16 vCPUs (AMD EPYC).", "melt and quench of the insulator on the channel with PET-MAD, 10 runs (239 atoms): 685 to 4,599 s each on 16 vCPUs (AMD EPYC, Intel Xeon).", "r²SCAN relaxation of the stack in our DFT code, 10 runs (239 atoms): 248 to 460 s each on 16 vCPUs (AMD EPYC, Intel Xeon)."]}